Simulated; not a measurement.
{"formula": "CoRuIr2", "space_group": "P4/mmm", "property": "relaxed structure and formation energy", "method": {"name": "r²SCAN", "program": "dft", "known_error": "On magnetic metals in our tests, it missed measured formation enthalpies by 0.08 eV per atom and volumes by 2% on average. Its competing phases and elements may have used any of our builds. Put on one zero, their energies agreed within 0.13 meV per atom in nine of ten, but about one magnetic run in fifty ended in another state."}, "notes": ["A learned potential took the relaxation's first steps, and DFT finished it. No distortion of lower symmetry was looked for, except any that an order of spins or orbitals brings, so the crystal may be unstable against one.", "The values with spin–orbit coupling rest on a further run, with no atom moved and the spins started along c. All the others leave it out.", "The hull is built from a list of measured and predicted phases of these elements, in the same method. Most of those were relaxed by a learned potential and then loosely by DFT, which in a few left the potential's cell as it was.", "In our tests the cohesive energies of 22 transition metals missed by 0.4 eV per atom on average, and a compound carries its elements' errors in proportion.", "The states at the Fermi level are averaged over about 0.1 eV.", "The formation energy is relative to ferromagnetic fcc Co (lower in r²SCAN than its usual form), hcp Ru and fcc Ir.", "Our list of phases has no other structure of this formula, so none was compared.", "r²SCAN puts the magnetic metals Cr, Fe and Co too low in energy beside many of their compounds, so one that has been made can seem unstable, most of all where that element is among its competing phases. In our tests, the formation energies of CoSb, Co₂P, Zr₂Co, HfCo₂, FeGe, FeSi and Cr₃Si lay about 0.1 to 0.2 eV per atom above measured ones, but those of Pt's alloys with Cr or Fe (CrPt₃, FePt, FePt₃ and Fe₃Pt) lay about as far below.", "r²SCAN can give a metal moments that are too large, or that the real one lacks, and can choose the wrong order."], "structure": {"cell": {"a": 2.692, "c": 7.323}, "sites": [["Co", "1a", 0, 0, 0], ["Ru", "1b", 0, 0, 0.5], ["Ir", "2h", 0.5, 0.5, 0.2424]], "relaxed_in": "r²SCAN", "before_relaxation": {"source": "a calculated one from the Alexandria database", "space_group": "P4/mmm", "cell": {"a": 2.706, "c": 7.39}, "sites": [["Co", "1a", 0, 0, 0], ["Ru", "1b", 0, 0, 0.5], ["Ir", "2h", 0.5, 0.5, 0.2423]]}}, "values": {"formation_energy_eV_per_atom": 0.01, "energy_above_hull_meV_per_atom": 44, "cohesive_energy_eV_per_atom": 6.31, "band_gap_eV": 0.0, "states_at_fermi_level_per_eV_per_atom": 0.88, "unenhanced_sommerfeld_coefficient_mJ_per_K2_per_mol_of_atoms": 2.07, "density_g_per_cm3": 17.04, "volume_Å3_per_atom": 13.27, "magnetic_order": "ferromagnetic", "kind_of_order_is_decided_in_this_method": true, "net_moment_μB_per_formula_unit": 2.14, "formation_energy_with_spin_orbit_eV_per_atom": 0.003, "band_gap_with_spin_orbit_eV": 0.0, "states_at_fermi_level_with_spin_orbit_per_eV_per_atom": 0.91, "dimensions_of_bonding": 3, "is_polar": false, "nearest_neighbours_Å": {"Co–Ir": 2.6, "Ru–Ir": 2.68}, "neighbours": {"Co": "8 Ir at 2.60 Å and 4 Co at 2.69 Å [cuboctahedron]", "Ru": "8 Ir at 2.68 Å and 4 Ru at 2.69 Å [cuboctahedron]", "Ir": "4 Co at 2.60 Å, 4 Ru at 2.68 Å and 4 Ir at 2.69 Å [cuboctahedron]"}, "shortest_distances_of_other_pairs_Å": {"Co–Ru": 3.66}, "lowest_mixture_of_other_formulas": [{"formula": "RuIr5", "space_group": "Cmmm", "share_of_atoms": 0.375, "formation_energy_eV_per_atom": -0.038, "structure_is_from": "Alexandria"}, {"formula": "RuIr", "space_group": "Pmma", "share_of_atoms": 0.375, "formation_energy_eV_per_atom": -0.052, "structure_is_from": "our own calculations"}, {"formula": "Co", "share_of_atoms": 0.25}], "energy_above_that_mixture_meV_per_atom": 44}, "run_times": {"relaxation_and_ground_state": ["The learned potential PET-OMat, first guess at the structure, which DFT may not use (4 atoms): 7 s on 4 vCPUs (AMD EPYC).", "r²SCAN single point (4 atoms, 243 k-points, spin-polarised): 13 s on 4 vCPUs (Intel Xeon).", "r²SCAN relaxation (4 atoms, 726 k-points, spin-polarised, 5 steps): 21 s on 4 vCPUs (Intel Xeon).", "r²SCAN relaxation, 5 runs (spin-polarised): from 8 s (8 atoms, 384 k-points, 5 steps) to 96 s (16 atoms, 1,296 k-points, 5 steps) on 16 vCPUs, summing to 2.6 min.", "r²SCAN single point, 15 runs: from 7 s (4 atoms, 588 k-points, light settings) to 67 s (8 atoms, 800 k-points, spin-polarised) on 4 vCPUs (Intel Xeon), summing to 5.8 min.", "r²SCAN single point, 4 runs (16 atoms, spin-polarised): from 12 s (150 k-points, light settings) to 38 s (1,296 k-points) on 16 vCPUs, summing to 85 s.", "r²SCAN single point with band energies (4 atoms, 5,184 k-points, bands at 355 k-points, spin-polarised): 11 s on 16 vCPUs (AMD EPYC).", "r²SCAN single point with density of states (4 atoms, 3,200 k-points, spin-polarised): 10 s on 16 vCPUs (AMD EPYC).", "r²SCAN+SOC single point with density of states (4 atoms, 3,200 k-points): 54 s on 16 vCPUs (Intel Xeon).", "Together these used 1.8 vCPU-hours."]}}